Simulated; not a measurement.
{"formula": "Li2CuO2", "space_group": "Immm", "property": "electronic permittivity and Born charges", "method": {"name": "HSE06 perturbation theory, with the ions held, on the structure from r²SCAN, in its magnetic order", "program": "our DFT code", "known_error": "In our tests of HSE06 on 15 magnetic insulators, beside four in which it gave no value or didn't finish, the electronic permittivity was typically 6% from the measured one, and no crystal's mean error was much over 10%, except in two compounds of Eu, whose values were 20 and 51% too high."}, "notes": ["The indices and the reflectance, at normal incidence, hold well below the gap and above the vibrations, and the polarisability is by Clausius and Mossotti's relation. A single permittivity is a mean over directions, and the single index and the reflectance follow from the mean electronic permittivity. The principal indices are listed lowest first, and the birefringence is their spread.", "Tensors have x along a and y in the plane of a and b, and a Born tensor is that of the atom at its site's listed position, with a row for each direction of the field.", "The structure's stability wasn't tested in HSE06.", "The remaining notes are on the crystal's structure and ground state.", "r²SCAN can choose the wrong magnetic order, or give one to a crystal that really has none."], "caution": "Some of these results are doubtful; see the notes after them.", "structure": {"cell": {"a": 2.859, "b": 3.661, "c": 9.255}, "sites": [["Li", "4i", 0, 0, 0.289], ["Cu", "2a", 0, 0, 0], ["O", "4j", 0.5, 0, 0.1435]], "relaxed_in": "r²SCAN", "starting_structure": "a measured one from the Crystallography Open Database"}, "values": {"electronic_permittivity": 3.48, "refractive_index": 1.87, "principal_refractive_indices": [1.689, 1.867, 2.027], "birefringence": 0.339, "reflectance_below_the_gap": 0.091, "electronic_polarisability_Å3_per_formula_unit": 5.24, "electronic_permittivity_tensor": [[4.11, 0, 0], [0, 2.85, 0], [0, 0, 3.49]], "born_charges_e": [{"site": "Li", "mean": 1.04, "tensor": [[0.97, 0, 0], [0, 1.03, 0], [0, 0, 1.13]]}, {"site": "Cu", "mean": 1.56, "tensor": [[2.58, 0, 0], [0, 0.39, 0], [0, 0, 1.7]]}, {"site": "O", "mean": -1.82, "tensor": [[-2.26, 0, 0], [0, -1.22, 0], [0, 0, -1.98]]}]}, "ground_state": {"method": "r²SCAN", "program": "our DFT code", "energy_above_hull_meV_per_atom": 0, "magnetic_order": "antiferromagnetic"}, "notes_on_the_results": {"notes": ["Where the gap without exact exchange is narrow or closed, as it is here, HSE06's electronic permittivity can be far off.", "The remaining notes are on the crystal's structure and ground state.", "An estimate puts this formula's other structure higher. It rests on a stored DFT result in VASP's r²SCAN+rVV10, shifted by a fit to the scale of our DFT code's r²SCAN. Only the shift depends on a structure that a learned potential relaxed.", "Without a U, the gap in r²SCAN of a compound with moments on an open d shell can be several times too narrow."]}, "run_times": {"this_property": ["Our DFT code, HSE06 single point (10 atoms, 40 k-points, spin-polarised): 7 s on 16 vCPUs (AMD EPYC).", "Our DFT code, HSE06 DFPT permittivity and Born charges with their ground state (10 atoms, 40 k-points, further k-points of its own for the field's response, spin-polarised): 41 s on 16 vCPUs (AMD EPYC).", "Together these used 13 vCPU-minutes."]}}